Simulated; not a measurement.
{"material": "amorphous Sb₃₁Te₆₉", "nominal_atomic_percent": {"Sb": 31.0, "Te": 69.0}, "how_its_cells_were_made": "A learned potential (a NEP) cooled 6 melts of about 100 atoms (starting temperature 1200 K) at 0.7 to 6.3 K/ps, under 0.3 GPa, and another, PET-MAD, annealed them. VASP, in r²SCAN+rVV10 without spin, then relaxed each glass's atoms and volume at 0 K. The melts were cooled under a load, which was chosen to bring six trial glasses near their measured densities. So fast a quench leaves more disorder than a real glass has, and the composition may really crystallise or unmix.", "cell": "Number 1 of 6. One cell's values scatter about the glass's.", "atoms_in_the_cell": {"Sb": 30, "Te": 67}, "structure": {"method": "A learned potential's quench, last relaxed in r²SCAN+rVV10 by our DFT code.", "cubic_cell_side_angstrom": 15.174, "positions_angstrom": {"Sb": [[2.02, 14.77, 3.2], [11.8, 4.77, 4.32], [0.98, 7.26, 13.26], [7.94, 5.06, 2.45], [4.28, 5.93, 0.37], [9.0, 10.94, 1.89], [2.18, 11.85, 9.02], [14.0, 12.38, 9.01], [11.83, 13.64, 1.74], [11.99, 0.11, 5.83], [5.49, 10.88, 7.49], [8.09, 6.98, 14.17], [13.37, 3.28, 12.9], [11.91, 3.66, 8.42], [0.86, 13.24, 13.36], [8.33, 3.32, 6.02], [7.55, 13.38, 14.37], [4.08, 3.63, 4.64], [1.05, 4.29, 10.6], [11.51, 0.35, 10.58], [4.77, 7.96, 11.93], [11.89, 9.34, 6.12], [13.49, 10.37, 0.2], [4.45, 14.44, 11.27], [4.92, 8.4, 4.43], [14.88, 11.64, 4.39], [7.22, 2.53, 14.44], [5.09, 0.08, 7.95], [9.36, 9.32, 11.17], [1.13, 3.6, 1.98]], "Te": [[3.64, 4.78, 7.21], [5.77, 5.45, 13.06], [14.37, 1.9, 10.66], [14.52, 7.84, 1.1], [3.38, 8.62, 14.39], [9.12, 8.14, 5.16], [2.22, 7.15, 10.63], [10.16, 5.42, 6.83], [10.82, 8.65, 14.4], [1.5, 1.93, 4.66], [13.63, 14.98, 3.51], [12.27, 6.39, 0.09], [3.5, 12.76, 6.59], [7.74, 12.77, 10.55], [0.99, 4.07, 7.72], [13.94, 5.83, 11.23], [8.96, 14.89, 11.85], [6.37, 11.56, 1.11], [4.01, 12.49, 13.31], [6.47, 6.62, 9.27], [0.98, 10.73, 12.01], [7.09, 10.23, 4.77], [14.22, 14.75, 7.57], [7.46, 13.68, 7.94], [6.52, 5.38, 5.19], [1.73, 4.63, 14.18], [13.71, 0.71, 14.64], [13.18, 13.59, 13.07], [9.5, 13.35, 3.37], [1.84, 14.4, 10.23], [6.57, 7.52, 1.55], [11.27, 12.1, 9.39], [8.04, 0.37, 1.06], [0.73, 11.8, 0.7], [13.51, 10.03, 12.44], [2.51, 5.76, 3.27], [6.05, 0.97, 5.39], [8.03, 8.81, 8.65], [9.38, 4.34, 15.11], [10.91, 0.81, 0.36], [4.53, 11.02, 10.32], [6.61, 2.16, 9.35], [10.11, 1.41, 8.29], [8.46, 4.84, 10.15], [10.0, 12.04, 14.62], [3.96, 1.66, 12.72], [13.83, 6.82, 5.13], [14.01, 6.42, 7.91], [7.23, 9.66, 12.99], [13.25, 2.7, 6.09], [9.59, 2.57, 3.63], [5.55, 3.32, 1.39], [10.71, 2.65, 12.09], [11.75, 8.01, 8.7], [4.34, 14.02, 0.52], [10.55, 11.94, 6.74], [3.9, 8.57, 7.1], [12.53, 10.66, 3.31], [10.36, 7.0, 2.82], [9.95, 6.59, 11.78], [4.87, 14.31, 3.66], [14.57, 10.38, 7.02], [13.52, 3.82, 1.87], [2.31, 0.81, 0.66], [1.1, 9.2, 3.74], [4.15, 3.03, 10.24], [3.46, 10.4, 3.04]]}}, "density": {"method": "The volume that VASP's r²SCAN+rVV10 gave after the learned potential's quench.", "known_error": "It was about 4% under the measured density in 32 chalcogenide glasses and films.", "g_per_cm3": 5.8}, "thermal_conductivity": {"method": "Calculated by the harmonic theory of Allen and Feldman, in r²SCAN+rVV10 without spin, by our plane-wave PAW DFT code. That relaxed the cell's atoms again at its volume, to 0.003 eV/Å, and found its force constants by perturbation theory, at 300 eV and Γ. They were interpolated to 4×4×4 wavevectors, with the long-ranged forces of the Born charges. A mode's diffusivity sums its couplings to the others by the heat flux, and we gave that sum's delta function a Gaussian's standard deviation of 0.26 meV, which is four spacings of the lower half of the modes. The modes have Bose–Einstein statistics, and the structure is frozen at every temperature. Anharmonicity, the long free paths of sound waves, any electrons' heat and a film's interfaces are left out.", "known_error": "It usually reads low, and it failed its check on changes. For about 35 chalcogenide glasses and films at room temperature, it gave a median of about 0.75 of the measured value, and 0.6 to 1.15 for eight in ten. Most bulk selenides read about 0.7, as did Ge₂Sb₂Te₅, the best-measured film, while one laboratory's films and two Te-rich glasses mostly read high. It followed the changes among bulk Ge–Ga–Se glasses, but among like tellurides it did worse than assuming none. Other temperatures are unchecked, and many such glasses soften or crystallise below 600 K.", "cautions": ["Some of these results are doubtful; see the notes after them."], "at_300_k_w_per_m_k": 0.156, "along_x_y_and_z_at_300_k_w_per_m_k": [0.16, 0.14, 0.169], "by_temperature_w_per_m_k": {"100 K": 0.146, "150 K": 0.152, "200 K": 0.154, "250 K": 0.155, "300 K": 0.156, "400 K": 0.157, "500 K": 0.157, "600 K": 0.157}, "notes_on_the_results": {"cautions": ["In this cell, some interpolated modes away from Γ are imaginary, and are left out."]}}, "dielectric_response": {"method": "Perturbation theory in r²SCAN+rVV10 by our DFT code, on one shifted k-point, with the ions' part from the harmonic modes at Γ. One soft mode can dominate that part in a cell.", "known_error": "These weren't checked against measurements, and defect levels in a quenched cell's gap can inflate them. In 99 chalcogenide cells the electronic constant was a median 6% above that of a method in VASP, and the static one 9%. In this cell, the program warned that the k-points may be too few for this response.", "electronic_dielectric_constant": 20.5, "static_dielectric_constant": 73.0, "mean_born_charges_e": {"Sb": 3.63, "Te": -1.63}}, "notes_on_the_results": {"remarks": ["5 of the 6 melts showed Bragg peaks at first, and ended amorphous only when cooled again, faster."]}, "run_times": ["r²SCAN+rVV10 relaxation, perturbation theory with a field and Allen–Feldman sums in our DFT code (97 atoms): 3,199 s on 16 vCPUs (AMD EPYC)."]}